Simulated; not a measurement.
{"formula": "HfTi2N", "space_group": "Cmmm", "property": "thermal expansion", "method": {"name": "the quasi-harmonic approximation to first order (Grüneisen's relation), by finite displacements in r²SCAN", "program": "The DFT code for the forces and stresses, with our own scripts for the phonons and their sums", "known_error": "In our test of r²SCAN on 24 metals, mostly elements, the mean coefficient near 300 K was typically 10% from the measured one, and nine in ten were within 27%, while along an axis r²SCAN and PBEsol differed by up to 7 × 10⁻⁶/K in seven metals, and by 17 in a layered one."}, "notes": ["The phonons are frozen waves at 6 special wavevectors, in supercells of up to 24 atoms, with the crystal pulled and pushed by up to 0.8%.", "The modes and the stiffness are kept as at 0 K, so above 300 K a real crystal's coefficient usually rises further than these do.", "The full quasi-harmonic approximation, which lets the crystal soften as it swells and here, as a simplification, takes each frequency as a straight line in the strain, is no surer than the first order.", "In our test, a finer set of wavevectors typically moved the Grüneisen parameter of a group of modes by under 0.1, but by up to 0.4, and its mean frequency by up to 6%.", "The listed modes are at the volume of 0 K, and their Grüneisen parameters are for pressure from all sides. A single mode's is less sure than a group's, above all at a low frequency.", "In a metal the axes are much less sure than their mean.", "Left out are defects, melting and other changes of phase, and any anharmonicity beyond the modes' shift with strain.", "A mean coefficient is over the directions, and at one temperature unless a range is named. The bulk moduli are Reuss's bound. Those at 0 and 300 K are the static lattice's at those temperatures' volumes, so they have only the softening that comes from swelling. The modes are grouped by frequency, and their Grüneisen parameters are weighted by heat capacity. Those, the thermal pressures and any compliances are at the volume of 0 K with zero-point motion, and the mean coefficient is the thermal pressure over three times the modulus there.", "Wavevectors q are in the reciprocal axes of the conventional cell. After ≡ comes the shortest equivalent one.", "The values leave out spin–orbit coupling."], "values": {"mean_linear_expansion_at_300_K_1e-6_per_K": 5.9, "expansion_by_axis_at_300_K_1e-6_per_K": {"a": 5.9, "b": 7.5, "c": 4.3}, "thermal_pressure_by_axis_at_300_K_MPa_per_K": {"a": 2.8, "b": 3.0, "c": 2.4}, "compliances_at_0_K_per_TPa": {"S11": 3.79, "S22": 3.79, "S33": 3.03, "S12": -1.07, "S13": -0.64, "S23": -0.36}, "mean_linear_expansion_by_temperature_1e-6_per_K": {"100 K": 2.9, "200 K": 5.0, "300 K": 5.9, "400 K": 6.4, "500 K": 6.6, "700 K": 6.8, "1000 K": 7.0, "1300 K": 7.0}, "mean_linear_expansion_from_300_to_1000_K_1e-6_per_K": 6.7, "fully_quasi_harmonic_expansion_at_300_K_1e-6_per_K": 6.1, "mean_gruneisen_parameter_at_300_K": 1.18, "mean_frequency_by_third_of_the_modes_cm-1": {"lowest": 128, "middle": 259, "highest": 495}, "gruneisen_parameter_by_third_of_the_modes": {"lowest": 1.3, "middle": 1.1, "highest": 1.1}, "part_of_mean_expansion_by_third_of_the_modes_1e-6_per_K": {"lowest": 2.5, "middle": 2.0, "highest": 1.5}, "thermal_pressure_at_300_K_MPa_per_K": 2.8, "zero_point_swelling_percent_of_volume": 0.45, "volume_at_300_K_Å3_per_atom": 14.94, "density_at_300_K_g_per_cm3": 8.01, "static_bulk_modulus_GPa": 157, "bulk_modulus_at_0_K_GPa": 155, "bulk_modulus_at_300_K_GPa": 153, "heat_capacity_at_constant_pressure_at_300_K_J_per_K_mol_atoms": 21.1, "specific_heat_at_300_K_J_per_g_K": 0.293, "electrons_part_of_heat_capacity_J_per_K_mol_atoms": 0.3, "calculated_wavevectors": [{"at": "q = (0, 0, 1/6)", "percent_of_zone": 16.7, "modes_as_cm-1_and_gruneisen_parameter": [[54, 1.6], [67, 0.5], [107, 1.0], [154, 1.7], [207, 1.29], [217, 0.93], [270, 1.56], [271, 1.23], [330, 0.63], [469, 1.42], [558, 1.15], [630, 1.08]]}, {"at": "q = (0, 1, 1/6)", "percent_of_zone": 16.7, "modes_as_cm-1_and_gruneisen_parameter": [[101, 1.6], [110, 0.8], [125, 1.1], [202, 0.76], [220, 0.84], [231, 0.89], [251, 1.3], [276, 1.83], [325, 0.77], [463, 1.33], [546, 1.12], [635, 1.08]]}, {"at": "q = (1/2, 1/2, 1/6)", "percent_of_zone": 33.3, "modes_as_cm-1_and_gruneisen_parameter": [[84, 1.5], [122, 2.3], [126, 1.0], [169, 1.1], [209, 0.85], [262, 1.28], [266, 1.02], [273, 1.32], [326, 0.84], [485, 1.48], [551, 1.16], [629, 1.09]]}, {"at": "q = (0, 0, 1/2)", "percent_of_zone": 8.3, "modes_as_cm-1_and_gruneisen_parameter": [[99, 1.5], [142, 1.1], [147, 1.5], [205, 0.41], [225, 1.57], [289, 1.51], [291, 0.52], [309, 1.11], [331, 1.23], [455, 1.56], [541, 1.09], [597, 1.18]]}, {"at": "q = (1, 0, 1/2) ≡ (0, 1, 1/2)", "percent_of_zone": 8.3, "modes_as_cm-1_and_gruneisen_parameter": [[95, 0.9], [142, 1.8], [147, 1.0], [194, 0.48], [254, 0.93], [267, 1.21], [277, 0.39], [307, 1.38], [363, 1.29], [464, 1.52], [550, 1.17], [604, 1.12]]}, {"at": "q = (1/2, 1/2, 1/2)", "percent_of_zone": 16.7, "modes_as_cm-1_and_gruneisen_parameter": [[102, 1.4], [131, 2.0], [136, 1.5], [227, 1.2], [245, 0.66], [281, 1.03], [297, 1.2], [302, 0.8], [351, 1.19], [489, 1.58], [551, 1.16], [608, 1.16]]}]}, "structure": {"cell": {"a": 4.6, "b": 8.459, "c": 3.047}, "sites": [["Hf", "2a", 0, 0, 0], ["Ti", "4j", 0, 0.3385, 0.5], ["N", "2b", 0.5, 0, 0]], "relaxed_in": "r²SCAN", "starting_structure": "a calculated one, made by putting other elements into a structure from the Materials Project or the Crystallography Open Database and relaxing it with the learned potential PET-OMat"}, "ground_state": {"method": "r²SCAN", "program": "dft", "energy_above_hull_meV_per_atom": 0, "magnetic_order": "none"}, "notes_on_the_results": {"notes": ["The wavevectors were chosen by the learned potentials PET-OMAD and PET-MAD, which give 18.0 and 5.9 × 10⁻⁶/K for the mean coefficient at 300 K, on structures that the potentials relaxed and DFT didn't. In our tests such a set typically missed a denser one's mean coefficient by 1%, and one time in ten by 4%, and an axis by three times as much.", "No mode at these wavevectors has a negative Grüneisen parameter.", "In DFT the crystal has no imaginary mode at the wavevectors that were calculated for these numbers, near the volume that zero-point motion gives it. The electrons are smeared by 0.25 eV, which can hide an instability that comes from states near the Fermi level. The crystal is stable throughout the zone in the learned potentials PET-OMAD, PET-MAD and PET-OMat, on structures that the potentials relaxed and DFT didn't.", "A separate calculation of its harmonic spectrum, by frozen waves, found no imaginary mode at its own wavevectors."]}, "run_times": {"this_property": ["The learned potential PET-OMAD, relaxation, and quasi-harmonic phonons in supercells (4-atom unit cell): 2.0 min on 4 vCPUs (AMD EPYC).", "The learned potential PET-MAD, relaxation, and quasi-harmonic phonons in supercells (4-atom unit cell): 2.2 min on 4 vCPUs (AMD EPYC).", "The learned potential PET-OMat, relaxation, and quasi-harmonic phonons in supercells (4-atom unit cell): 2.0 min on 4 vCPUs (AMD EPYC).", "r²SCAN single point, 84 runs: from 23 s (4 atoms, 2,400 k-points) to 74 s (8 atoms, 252 k-points) on 4 vCPUs (Intel Xeon), summing to 71 min.", "r²SCAN single point, 48 runs (24 atoms, 84 k-points): from 23 s to 2.4 min (530 eV cutoff) on 16 vCPUs, summing to 40 min.", "Together these used 16 vCPU-hours."]}}